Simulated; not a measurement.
{"formula": "WMn4Al3", "space_group": "P4/mmm", "property": "magnetic moments under pressure", "method": {"name": "r²SCAN, from cells of slightly less and more volume with the shape and atoms relaxed, at 0 K", "program": "dft", "known_error": "In our tests of r²SCAN on three strongly magnetic metals, the net moment's fall with pressure was within 12% of the measured one in two of them, but three times too small in YFe₂, and in 29 crystals whose d ln m/d ln V was 1 or more, another meta-GGA found no magnetic order in half, and typically differed by a factor of two in the rest."}, "notes": ["The values leave out spin–orbit coupling.", "The remaining notes are on the crystal's structure and ground state.", "r²SCAN can give a metal moments that are too large, or that the real one lacks, and can choose the wrong order.", "r²SCAN's large moments on Mn made several metals' volumes over 5% too large in our tests."], "structure": {"cell": {"a": 2.959, "c": 12.08}, "sites": [["W", "1a", 0, 0, 0], ["Mn", "2h", 0.5, 0.5, 0.1194], ["Mn", "2h", 0.5, 0.5, 0.369], ["Al", "1b", 0, 0, 0.5], ["Al", "2g", 0, 0, 0.234]], "relaxed_in": "r²SCAN", "starting_structure": "a calculated one from the Alexandria database"}, "values": {"log_moment_slope_with_log_volume": 1.25, "hydrostatic_bulk_modulus_GPa": 142}, "ground_state": {"method": "r²SCAN", "program": "dft", "energy_above_hull_meV_per_atom": 101, "magnetic_order": "antiferromagnetic"}, "notes_on_the_results": {"notes": ["With 2% less and more volume (steps of 0.02 in ln V), and the shape and atoms relaxed, in the same magnetic order, the pressure changes by +3.00 and −2.69 GPa, which is a bulk modulus of 142 GPa. Each 1% of volume changes a by 0.23% and c by 0.54%.", "The integral of the spin density's size, which is 0.91 μB per atom, changes by −2.52% when squeezed and by +2.50% when stretched, so d ln m/d ln V is 1.25."]}, "run_times": {"this_property": ["r²SCAN relaxation in a fixed cell, 5 runs (8 atoms, 864 k-points, spin-polarised): from 15 s (2 steps) to 28 s (3 steps) on 16 vCPUs (AMD EPYC), summing to 1.8 min."]}}